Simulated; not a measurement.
{"formula": "K3SnSb3", "space_group": "Cm", "property": "spin–orbit splittings at the band edges", "method": {"name": "r²SCAN with spin–orbit coupling", "program": "dft", "known_error": "In our tests on 11 semiconductors with no atom heavier than tellurium, r²SCAN's split-off energies were typically 5% under the measured ones (in Carrier and Wei, arXiv:cond-mat/0403409), while its gaps are usually too narrow, and its spin splittings have had only one test against measurement (Sakano et al., arXiv:1205.3005)."}, "notes": ["The bands, and so the gap, were made self-consistent with spin–orbit coupling, with no atom moved."], "caution": "The crystal's structure or ground state is in some doubt; see the notes after the results.", "values": {"r²SCAN_gap_without_the_coupling_eV": 0.06, "r²SCAN_gap_with_the_coupling_eV": 0.0}, "structure": {"cell": {"a": 17.636, "b": 4.295, "c": 6.925, "beta": 95.69}, "sites": [["K", "2a", 0, 0, 0], ["K", "2a", 0.287, 0, 0.7401], ["K", "2a", 0.584, 0, 0.495], ["Sn", "2a", 0.2031, 0, 0.2533], ["Sb", "2a", 0.3677, 0, 0.2367], ["Sb", "2a", 0.6639, 0, 0.987], ["Sb", "2a", 0.9188, 0, 0.493]], "relaxed_in": "r²SCAN+rVV10", "starting_structure": "a calculated one from the Materials Project"}, "ground_state": {"method": "r²SCAN+rVV10", "program": "dft", "energy_above_hull_meV_per_atom": 14, "magnetic_order": "none"}, "notes_on_the_results": {"notes": ["With the coupling any gap is under 0.05 eV in this functional, so there are no band edges to tell of.", "HSE06 with the coupling keeps a gap, of 0.12 eV.", "The remaining notes are on the crystal's structure and ground state.", "In r²SCAN+rVV10, a gap as narrow as this crystal's is often half the real one, or less."]}, "run_times": {"this_property": ["r²SCAN single point, 2 runs (7 atoms): 5 s (36 k-points) and 9 s (162 k-points) on 4 vCPUs (AMD EPYC).", "r²SCAN single point with band energies (7 atoms, 135 k-points, bands at 158 k-points): 21 s on 16 vCPUs (Intel Xeon).", "r²SCAN single point with band energies, 3 runs (7 atoms, 135 k-points): from 18 s (bands at 37 k-points) to 44 s (bands at 32 k-points) on 4 vCPUs, summing to 95 s.", "r²SCAN+SOC single point with band energies (7 atoms, 64 k-points, with a search for the band edges over many further k-points): 65 s on 16 vCPUs (Intel Xeon).", "Together these used 30 vCPU-minutes."]}}